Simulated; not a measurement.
{"formula": "Sr2CuO2Cl", "space_group": "R-3m", "property": "lattice thermal conductivity", "of": {"temperature_K": 300}, "method": {"name": "the phonons' Boltzmann equation with three-phonon, four-phonon and isotope scattering, and wave-like tunnelling between branches, on forces from r²SCAN", "program": "The DFT code, phono3py 4.13 and FourPhonon 1.3, with our own scripts for the force constants", "known_error": "In our test of r²SCAN near 300 K on 44 crystals that are bonded in three dimensions, it lay typically 13% above single crystals' measured values and 50% above polycrystals', and one in ten was off by a factor of 2."}, "notes": ["The conductivity is a mean over directions, for the perfect lattice as it is at 0 K, whether or not that survives to this temperature.", "The force constants were fitted to the forces in 124 randomly displaced supercells, with Born charges found by perturbation theory with r²SCAN.", "The strongest bonds set the cubic forces' share, which says little of a loosely held atom.", "The carriers' medians are weighted by the heat that each mode carries, and that of the free path needn't be the product of the other two. These medians follow whichever modes still carry the heat, so more scattering can raise them.", "Branches are counted from the lowest at each wavevector.", "The phonons' mesh has 2,025 wavevectors, and a listed mode's share of the heat is that of all its equivalent wavevectors together. The modes nearest Γ also stand for the longer waves that the mesh misses, so their shares, and those of the lowest frequencies, depend on the mesh.", "Tunnelling between branches is in the conductivity, and is left out of the shares of the heat and of the medians.", "Wavevectors q are in the reciprocal axes of the conventional cell.", "The remaining notes are on the crystal's structure and ground state.", "r²SCAN puts Cu's and Ag's filled d levels too high, so such a compound's gap is typically 0.8 to 1.5 eV too narrow, and can close."], "caution": "Some of these results are doubtful; see the notes after them.", "structure": {"cell": {"a": 4.012, "c": 27.456}, "sites": [["Sr", "6c", 0, 0, 0.2441], ["Cu", "3a", 0, 0, 0], ["O", "6c", 0, 0, 0.0653], ["Cl", "3b", 0, 0, 0.5]], "relaxed_in": "r²SCAN", "starting_structure": "a measured one from the Crystallography Open Database"}, "values": {"conductivity_W_per_m_K": 4.6, "conductivity_by_axis_W_per_m_K": {"a": 4.9, "b": 4.9, "c": 4.0}, "isotopically_pure_conductivity_W_per_m_K": 4.6, "conductivity_in_100_nm_grains_W_per_m_K": 3.5, "conductivity_by_axis_within_one_100_nm_grain_W_per_m_K": {"a": 3.8, "b": 3.8, "c": 2.9}, "frequency_below_which_heat_is_carried_in_100_nm_grains_cm-1": {"50%": 74, "90%": 164}, "percent_of_heat_by_the_lowest_three_branches_in_100_nm_grains": 52, "lattice_thermal_diffusivity_mm2_per_s": 2.7, "isochoric_heat_capacity_MJ_per_m3_K": 1.71, "heat_carriers": {"median_free_path_nm": 18, "median_speed_km_per_s": 2.1, "median_lifetime_ps": 8.0, "percent_of_heat_capacity_that_carries_half_the_heat": 3.6}, "frequency_below_which_heat_is_carried_cm-1": {"50%": 64, "90%": 143}, "percent_of_heat_by_frequency_cm-1": {"0 to 20": 11, "20 to 40": 18, "40 to 60": 17, "60 to 80": 18, "80 to 100": 14, "100 to 120": 9, "120 to 140": 3, "140 to 160": 3, "160 to 180": 1, "180 to 200": 2, "over 200": 5}, "percent_of_heat_by_branch": {"1": 20, "2": 20, "3": 20, "4": 14, "5": 12, "6": 1, "7 to 18": 13}, "modes_that_carry_the_most_heat": [{"branch": 2, "at": "q = (1/15, 0, 1/3)", "equivalent_wavevectors": 6, "frequency_cm-1": 18, "speed_km_per_s": 2.5, "lifetime_ps": 120, "percent_of_heat": 2.7}, {"branch": 1, "at": "q = (1/15, 0, 1/3)", "equivalent_wavevectors": 6, "frequency_cm-1": 15, "speed_km_per_s": 2.0, "lifetime_ps": 170, "percent_of_heat": 2.6}, {"branch": 3, "at": "q = (1/15, 0, 0)", "equivalent_wavevectors": 6, "frequency_cm-1": 30, "speed_km_per_s": 4.6, "lifetime_ps": 24, "percent_of_heat": 2.3}, {"branch": 3, "at": "q = (0, 1/15, 1/3)", "equivalent_wavevectors": 6, "frequency_cm-1": 33, "speed_km_per_s": 4.2, "lifetime_ps": 29, "percent_of_heat": 1.9}, {"branch": 2, "at": "q = (0, 1/15, 2/3)", "equivalent_wavevectors": 6, "frequency_cm-1": 25, "speed_km_per_s": 2.6, "lifetime_ps": 79, "percent_of_heat": 1.5}, {"branch": 1, "at": "q = (1/15, 1/15, 1/3)", "equivalent_wavevectors": 12, "frequency_cm-1": 25, "speed_km_per_s": 2.3, "lifetime_ps": 43, "percent_of_heat": 1.3}, {"branch": 2, "at": "q = (1/15, 0, 0)", "equivalent_wavevectors": 6, "frequency_cm-1": 15, "speed_km_per_s": 2.3, "lifetime_ps": 49, "percent_of_heat": 1.2}, {"branch": 1, "at": "q = (1/15, 0, 2/3)", "equivalent_wavevectors": 6, "frequency_cm-1": 20, "speed_km_per_s": 1.9, "lifetime_ps": 110, "percent_of_heat": 1.1}], "heat_capacity_weighted_anharmonic_linewidth_percent_of_frequency": 1.8, "cubic_forces_at_classical_thermal_displacements_percent_of_harmonic": 21, "four_phonon_percent_of_heat_carrying_phonons_scattering": 13, "tunnelling_percent_of_conductivity": 3}, "ground_state": {"method": "r²SCAN", "program": "dft", "energy_above_hull_meV_per_atom": 0, "magnetic_order": "none"}, "notes_on_the_results": {"notes": ["The conductivity would be 21% higher without four-phonon scattering, and 2% lower in the relaxation-time approximation.", "Our own correction for the longest sound waves, which phono3py's mesh samples poorly, gives 6% of the conductivity.", "The grains' walls are taken to scatter every phonon. The conductivity in grains includes 0.12 W/(m K) of tunnelling, which was calculated again with the walls' scattering added to the modes' widths. The values by axis within one grain include tunnelling.", "By the fitted force constants, the lowest optical mode at Γ is 59 cm⁻¹, moving the atoms mostly perpendicular to c, with 85% of its kinetic energy on Sr and 15% on O; and the lowest mode of the waves that double the cell, at q = (0, 0, 3/2), is 34 cm⁻¹, moving the atoms mostly perpendicular to c, with 71% of its kinetic energy on Sr, 16% on Cl and 13% on O. Under 40 cm⁻¹ the fit can be off by tens of cm⁻¹, and can hide a weak instability. A mode can be low because its atoms are heavy, so these shares needn't show which atom is held most loosely.", "A separate calculation of its harmonic spectrum, by frozen waves, found no imaginary mode at its own wavevectors.", "The remaining notes are on the crystal's structure and ground state.", "The crystal's relaxation began in space group P3_121 with 18 atoms in the primitive cell, and ended within 0.03 Å of the higher symmetry of space group R-3m."]}, "run_times": {"this_property": ["Drawing of randomly displaced supercells: 1 s on 4 vCPUs (AMD EPYC).", "r²SCAN single point, 123 runs: from 4 s (18 atoms, 2×2×2 k-mesh) to 50 s (30 atoms, 6 k-points) on 4 vCPUs, summing to 31 min.", "r²SCAN single point, 3 runs (30 atoms): from 3 s (2×2×2 k-mesh) to 3 s (6 k-points) on one H100 GPU, summing to 8 s.", "r²SCAN single point, 2 runs (30 atoms): 10 s (6 k-points) and 12 s (2×2×2 k-mesh) on 16 vCPUs (AMD EPYC).", "r²SCAN DFPT permittivity and Born charges with their ground state (6 atoms, 121 k-points, further k-points of its own for the field's response): 7 s on 4 vCPUs (AMD EPYC 9R45).", "phono3py and FourPhonon, phonon Boltzmann transport with three-phonon scattering and randomly sampled four-phonon processes, after a fit of force constants to given forces (6 atoms, 2,025 three-phonon q-points): 3.2 min on 16 vCPUs (AMD EPYC).", "Together these used 3.1 vCPU-hours and 8 s of an H100."]}}